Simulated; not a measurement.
{"formula": "InGa3O6", "space_group": "Cm", "property": "point defect", "of": {"defect": "interstitial In"}, "method": {"name": "r²SCAN supercell at one k-point, searched from several starting structures in PBEsol, corrected for its size, and set against HSE06's band edges", "program": "VASP 6.6.1, with our DFT code for the band edges and the permittivity, and pydefect 0.10.1 for the correction", "known_error": "This sort of defect wasn't checked systematically, but donors' levels deeper than 0.1 eV were 0.4 eV from measured ones on average, and anion vacancies' 0.6 eV; formation energies were 0.5 eV off for Schottky and Frenkel pairs, nearly all in halides, and a like calculation of neutral oxygen vacancies was 0.8 eV off."}, "notes": ["Charges from +3 to +1 were calculated, in a supercell of 90 atoms whose images lie 9.5 Å apart. There, at one mean-value k-point, away from Γ, VASP relaxed five defect structures with PBEsol, and then, with r²SCAN, the best at each charge that the defect held. A relaxation stops, often at its first step in the second functional, once it is predicted to gain under 4 meV more in the first or 8 meV in the second, and that gain is counted. One that runs out of steps may have up to 50 meV left. The size correction (after Kumagai and Oba) uses a static permittivity of 10.1 to 19.0 by axis.", "Only its likeliest places were calculated, so a lower one may have been missed.", "The remaining notes are on the crystal's structure and ground state.", "The gap of an oxide of Zn, Cd, In or tetravalent Sn in r²SCAN is often half the real one."], "caution": "Some of these results are doubtful; see the notes after them.", "values": {"stable_charges": null, "transition_levels": null, "formation_energy_with_fermi_level_at_valence_band_top_eV": null, "formation_energy_with_fermi_level_in_mid_gap_eV": null}, "structure": {"cell": {"a": 11.506, "b": 3.174, "c": 6.763, "beta": 109.02}, "sites": [["In", "2a", 0, 0, 0], ["Ga", "2a", 0.2506, 0, 0.656], ["Ga", "2a", 0.4943, 0, 0.5226], ["Ga", "2a", 0.7876, 0, 0.2452], ["O", "2a", 0.3602, 0, 0.9164], ["O", "2a", 0.3065, 0, 0.4133], ["O", "2a", 0.6669, 0, 0.5822], ["O", "2a", 0.6329, 0, 0.074], ["O", "2a", 0.9572, 0, 0.291], ["O", "2a", 0.9924, 0, 0.6826]], "relaxed_in": "r²SCAN", "starting_structure": "a calculated one from the Alexandria database"}, "ground_state": {"method": "r²SCAN", "program": "our DFT code", "energy_above_hull_meV_per_atom": 96, "magnetic_order": "none"}, "notes_on_the_results": {"notes": ["The perfect crystal gains by a distortion that a defect or a carrier set off in another calculation, so it is probably unstable at 0 K, and these numbers are for the undistorted form.", "The band edges are HSE06's, by our DFT code, 3.3 eV apart. Aligned by the mean electrostatic potential, HSE06's valence-band top lies 0.72 eV below r²SCAN's, and its conduction-band bottom 0.29 eV above r²SCAN's, whose gap is 2.33 eV with the supercell's settings. Unless it is said below, a deep level stays put while those edges move, so its depth changes by that edge's shift.", "The defect's levels aren't settled, since at a charge of +3 and +1 the whole cell rearranged. Started from the same rearrangement, the perfect supercell gains nothing that matters in PBEsol, so the rearrangement is the defect's own, and reaches too far for this cell.", "These further numbers aren't settled. A state at a charge of +3 isn't counted, since the whole cell rearranged. r²SCAN has only that state, and so no level. The formation energy in mid-gap is then −2.24 eV, under the conditions of growth that favour the defect most.", "The remaining notes are on the crystal's structure and ground state.", "The crystal's relaxation moved far from the starting structure."]}, "run_times": {"this_property": ["Our DFT code, r²SCAN single point (10 atoms, 96 k-points): 8 s on 4 vCPUs (AMD EPYC).", "Our DFT code, HSE06 single point with band energies (10 atoms, 96 k-points, bands at 3 k-points): 15 min on 16 vCPUs (AMD EPYC).", "Our DFT code, r²SCAN single point with band energies (10 atoms, 225 k-points, bands at 4 k-points): 11 s on 4 vCPUs (AMD EPYC).", "Our DFT code, r²SCAN DFPT Γ-point phonons, permittivity and Born charges with their ground state (10 atoms, 135 k-points, further k-points of its own for the field's response): 41 s on 16 vCPUs (AMD EPYC).", "pydefect, finite-size charge corrections, 7 runs: 2 to 4 s each on 4 vCPUs (Intel Xeon), summing to 21 s.", "Its runs, timed or not, include those on the perfect crystal, and any on an element, but not those behind its hull of competing phases."]}}